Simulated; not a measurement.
{"material": "amorphous La₁O₁.₀₉N₀.₂₇ on monolayer MoTe₂", "family": "amorphous insulators on monolayer channels", "design": {"channel": "MoTe2", "host": "La", "guest": "La", "share": 0.5, "nitrogen": 0.2}, "what": "one periodic stack of partly crystallised La₁O₁.₀₉N₀.₂₇ and monolayer MoTe₂, with two interfaces", "formula": "La53Mo12H8N15O61Te24", "method": "A stack is periodic, with one perfect trigonal prismatic sheet of 12 formula units between the two faces of a film of the insulator. The film was melted and quenched alone by the learned potential PET-MAD, with every mass set to 25 u, and four hydrogens on each face, which extra anions balance (two H₂O in an oxide). Restraints kept it within 21 Å, the anions apart, and each hydrogen on an anion near its face. That potential, with D3's dispersion, laid the sheet on the film and set the stack's height. Then r²SCAN+rVV10 relaxed its atoms for up to about eight steps at Γ, and r²SCAN at one other k-point lined up the sheet and the film's middle by the potentials at their atoms. The insulator's edges are medians over 6 cells of the glass alone, which PET-MAD quenched and r²SCAN relaxed. They are from PBE0 with 1/ε∞ of exact exchange, in one snapshot of PET-MAD's zero-point and 300 K vibrations. The sheet is cut from the 2H crystal, as r²SCAN+rVV10 relaxes that. Its edges are the free sheet's in HSE06, each moved as spin–orbit coupling moves r²SCAN's. The code is our DFT code, but for the crystal, the spin–orbit shifts and the glass's ε∞, which are VASP's.", "check_against_measurements": {"summary": "This method failed its check, against 20 barriers for holes by photoemission on MoS₂ and WS₂ of one or more layers. A change of insulator was 1.31 eV off (root mean square), where 0.5 was allowed and predicting no change gives 1.28. The values were 1.0 eV off, and the worst, one each of TiO₂ and ZnO, 2.5 eV. Three changes of channel on silica were 0.95 eV off, against 0.57. Six conduction edges by internal photoemission were from 0.4 eV too low to 1.4 eV too high. These figures are from before hydrogen was tethered to the anions in the melt. The channel's gap, which the barrier for electrons subtracts, is unchecked, as are the density, the permittivity and the bonds.", "properties": {}}, "caveats": ["The barriers rest on the dipoles of the film's faces, which the potential and the assumed amount of hydrogen set, and the standard errors leave that out. The potential feels no long-range field, and nothing keeps a film unpolarised. So a stack's barriers are for the film's middle, between faces whose own can differ by 2 eV. An insulator that is grown on a sheet may meet it quite differently, and its screening of the sheet's gap isn't included.", "A stack has a gap if r²SCAN gives it over 0.3 eV at its one k-point. The others are averaged in, and the mean is unsound if they are the majority.", "By our own rule, a cell is partly crystallised if its cations' strongest Bragg peak is over half a perfect crystal's. Glassy ones have 0.15 to 0.4 of it, and some lie between.", "The hybrid's gaps of these glasses can miss those of real films by about 2 eV either way. Silica's is 9.9 eV against a measured 8.9 (Afanas'ev and Stesmans, 2000).", "The quick quench leaves defects in some films, such as molecules of water, or silicon with under four anions."], "this_stack": {"electron_barrier_ev": null, "hole_barrier_ev": null, "r2scan_gap_at_one_k_point_ev": 0.032}, "mean_of_all_stacks": {"electron_barrier_ev": null, "hole_barrier_ev": null, "percent_with_a_gap": 0.0}, "partly_crystallised": true, "strongest_bragg_peak_of_the_cations": 0.754, "closest_pair_across_without_hydrogen": {"atoms": "Te–N", "angstrom": 3.11}, "hydrogens_on_no_anion": 0, "oxygens_with_two_or_more_hydrogens": 0, "quench_ps": 15.9, "structure_from_learned_potential": {"lattice_angstrom": [[12.271, 0.0, 0.0], [-6.135, 10.627, 0.0], [0.0, 0.0, 26.176]], "sites_fractional": [["Mo", 0.1527, 0.6532, 0.0572], ["Te", 0.8238, 0.3211, 0.9922], ["Te", 0.8243, 0.3202, 0.1297], ["Mo", 0.3271, 0.9899, 0.056], ["Te", 0.9855, 0.6515, 0.9885], ["Te", 0.9903, 0.6549, 0.128], ["Mo", 0.1608, 0.1571, 0.0583], ["Te", 0.8186, 0.8198, 0.9908], ["Te", 0.8246, 0.8197, 0.1317], ["Mo", 0.3208, 0.4849, 0.0595], ["Te", 0.9867, 0.1483, 0.9938], ["Te", 0.9974, 0.1576, 0.1277], ["Mo", 0.4832, 0.8169, 0.0598], ["Te", 0.1558, 0.4859, 0.99], ["Te", 0.1569, 0.491, 0.1275], ["Mo", 0.4855, 0.3164, 0.0597], ["Te", 0.1538, 0.9856, 0.9897], ["Te", 0.1571, 0.9855, 0.1231], ["Mo", 0.6578, 0.6582, 0.0615], ["Te", 0.3242, 0.3217, 0.9889], ["Te", 0.3225, 0.3201, 0.1286], ["Mo", 0.8251, 0.9834, 0.0627], ["Te", 0.4887, 0.6534, 0.9927], ["Te", 0.4863, 0.6522, 0.1287], ["Mo", 0.6551, 0.1589, 0.0609], ["Te", 0.3231, 0.8193, 0.9879], ["Te", 0.3149, 0.821, 0.1246], ["Mo", 0.827, 0.4875, 0.0607], ["Te", 0.4937, 0.1571, 0.9887], ["Te", 0.4855, 0.1519, 0.1289], ["Mo", 0.9831, 0.8161, 0.0584], ["Te", 0.6574, 0.4868, 0.9942], ["Te", 0.6557, 0.4855, 0.1278], ["Mo", 0.9905, 0.3218, 0.0602], ["Te", 0.6589, 0.9885, 0.9962], ["Te", 0.6513, 0.986, 0.127], ["N", 0.7461, 0.5069, 0.4437], ["O", 0.4491, 0.3552, 0.296], ["O", 0.7061, 0.8887, 0.3225], ["O", 0.0619, 0.5339, 0.6727], ["O", 0.102, 0.549, 0.4514], ["O", 0.6082, 0.2945, 0.3549], ["N", 0.6202, 0.2698, 0.6356], ["La", 0.1726, 0.3983, 0.4021], ["La", 0.1525, 0.359, 0.8226], ["N", 0.8153, 0.389, 0.7479], ["La", 0.6345, 0.3027, 0.4994], ["La", 0.5083, 0.0746, 0.8467], ["O", 0.7588, 0.8641, 0.6709], ["O", 0.2931, 0.6214, 0.5941], ["La", 0.8483, 0.1052, 0.387], ["O", 0.2961, 0.3137, 0.6157], ["La", 0.2682, 0.6123, 0.7347], ["La", 0.2933, 0.9487, 0.7368], ["O", 0.8415, 0.715, 0.5301], ["La", 0.943, 0.2835, 0.5059], ["La", 0.6227, 0.9863, 0.2727], ["N", 0.3886, 0.48, 0.4546], ["O", 0.4267, 0.1804, 0.4361], ["La", 0.5361, 0.7796, 0.3887], ["O", 0.8703, 0.7612, 0.7487], ["N", 0.5992, 0.947, 0.8682], ["La", 0.7934, 0.4234, 0.8319], ["N", 0.3652, 0.8193, 0.4552], ["La", 0.8292, 0.0612, 0.8521], ["O", 0.8502, 0.4198, 0.5389], ["O", 0.2529, 0.258, 0.3706], ["O", 0.0508, 0.8124, 0.6508], ["La", 0.9541, 0.316, 0.725], ["La", 0.5994, 0.308, 0.2703], ["O", 0.5684, 0.2849, 0.8273], ["N", 0.9349, 0.1547, 0.7787], ["La", 0.6062, 0.9515, 0.5058], ["O", 0.8302, 0.0677, 0.2318], ["O", 0.4747, 0.674, 0.7042], ["N", 0.2737, 0.9529, 0.3622], ["La", 0.1588, 0.0204, 0.613], ["La", 0.9609, 0.627, 0.2749], ["O", 0.785, 0.2476, 0.4433], ["O", 0.755, 0.1627, 0.322], ["O", 0.1771, 0.6993, 0.2855], ["La", 0.8257, 0.3933, 0.3787], ["O", 0.3059, 0.6055, 0.3594], ["N", 0.1565, 0.384, 0.5328], ["La", 0.5212, 0.4029, 0.6227], ["La", 0.6461, 0.6495, 0.7257], ["O", 0.6094, 0.6211, 0.6057], ["La", 0.1986, 0.724, 0.3901], ["O", 0.8719, 0.7423, 0.2944], ["N", 0.3784, 0.8457, 0.6758], ["La", 0.8475, 0.0485, 0.6153], ["O", 0.3335, 0.1092, 0.6748], ["La", 0.6107, 0.6019, 0.5016], ["O", 0.1633, 0.067, 0.4961], ["O", 0.7494, 0.2208, 0.8664], ["O", 0.3842, 0.772, 0.795], ["La", 0.4819, 0.4175, 0.8218], ["O", 0.435, 0.817, 0.231], ["O", 0.5241, 0.7373, 0.5262], ["O", 0.9514, 0.9534, 0.8455], ["O", 0.1794, 0.3847, 0.7236], ["O", 0.5003, 0.0964, 0.2787], ["O", 0.8254, 0.4178, 0.2781], ["O", 0.6236, 0.9651, 0.6007], ["O", 0.1491, 0.0287, 0.7606], ["O", 0.2753, 0.9429, 0.8372], ["O", 0.9537, 0.646, 0.8341], ["N", 0.1507, 0.0184, 0.251], ["La", 0.3018, 0.9241, 0.2781], ["O", 0.0533, 0.105, 0.6699], ["La", 0.5555, 0.8935, 0.7388], ["La", 0.3018, 0.609, 0.5014], ["N", 0.2752, 0.9291, 0.5772], ["N", 0.6673, 0.7958, 0.794], ["N", 0.5174, 0.0624, 0.7585], ["La", 0.8322, 0.4032, 0.6264], ["La", 0.313, 0.9688, 0.4926], ["O", 0.6365, 0.9826, 0.4168], ["La", 0.1645, 0.0484, 0.8462], ["O", 0.9533, 0.9538, 0.3758], ["La", 0.4828, 0.0485, 0.6181], ["La", 0.9333, 0.6073, 0.488], ["La", 0.1637, 0.0413, 0.4013], ["La", 0.1964, 0.7396, 0.6258], ["O", 0.0134, 0.1581, 0.307], ["La", 0.9359, 0.9311, 0.4952], ["La", 0.2528, 0.2345, 0.7148], ["La", 0.4703, 0.3625, 0.3914], ["O", 0.0217, 0.212, 0.4399], ["O", 0.2695, 0.2507, 0.8167], ["La", 0.1648, 0.4044, 0.6195], ["O", 0.965, 0.618, 0.3611], ["La", 0.1631, 0.7104, 0.8388], ["O", 0.5242, 0.0831, 0.5246], ["La", 0.8501, 0.7273, 0.3866], ["O", 0.8325, 0.0551, 0.5231], ["O", 0.3602, 0.5221, 0.819], ["N", 0.5158, 0.3841, 0.5344], ["La", 0.9443, 0.6267, 0.7282], ["La", 0.9368, 0.9741, 0.7378], ["La", 0.2937, 0.3006, 0.515], ["La", 0.8365, 0.7417, 0.6179], ["O", 0.7059, 0.7627, 0.4345], ["La", 0.8144, 0.7344, 0.838], ["La", 0.5922, 0.2724, 0.7286], ["La", 0.5026, 0.7243, 0.8533], ["La", 0.5048, 0.0679, 0.3806], ["O", 0.7827, 0.5559, 0.6617], ["La", 0.9491, 0.2918, 0.2734], ["O", 0.9984, 0.2628, 0.888], ["O", 0.4764, 0.3917, 0.7277], ["La", 0.5112, 0.7445, 0.6182], ["O", 0.1813, 0.4054, 0.2637], ["O", 0.9543, 0.9497, 0.5802], ["O", 0.0299, 0.8158, 0.4442], ["O", 0.4559, 0.8733, 0.3317], ["O", 0.9261, 0.2663, 0.6314], ["La", 0.3051, 0.6164, 0.2751], ["La", 0.2297, 0.2531, 0.2828], ["La", 0.9024, 0.9452, 0.2868], ["O", 0.6929, 0.54, 0.7948], ["O", 0.9945, 0.3606, 0.3544], ["O", 0.6076, 0.6016, 0.884], ["O", 0.154, 0.7366, 0.7544], ["O", 0.1016, 0.51, 0.8028], ["H", 0.1989, 0.0677, 0.2191], ["H", 0.4402, 0.811, 0.1945], ["H", 0.8286, 0.0555, 0.1954], ["H", 0.0872, 0.9369, 0.2329], ["H", 0.0115, 0.3005, 0.9212], ["H", 0.6003, 0.583, 0.9199], ["H", 0.806, 0.2463, 0.8952], ["H", 0.6031, 0.9765, 0.9051]]}, "structure_after_r2scan": {"lattice_angstrom": [[12.271, 0.0, 0.0], [-6.135, 10.627, 0.0], [0.0, 0.0, 26.176]], "sites_fractional": [["Mo", 0.1381, 0.5962, 0.0592], ["Te", 0.8235, 0.2792, 0.992], ["Te", 0.8219, 0.2799, 0.1315], ["Mo", 0.3411, 0.9611, 0.0578], ["Te", 0.9806, 0.6043, 0.9884], ["Te", 0.9829, 0.6059, 0.1308], ["Mo", 0.1535, 0.1154, 0.0594], ["Te", 0.8138, 0.7759, 0.9888], ["Te", 0.8155, 0.7719, 0.1346], ["Mo", 0.3165, 0.4402, 0.0604], ["Te", 0.9791, 0.1046, 0.9939], ["Te", 0.9902, 0.1112, 0.1287], ["Mo", 0.4738, 0.768, 0.0614], ["Te", 0.1511, 0.4393, 0.9904], ["Te", 0.1521, 0.4425, 0.1306], ["Mo", 0.4749, 0.2636, 0.0598], ["Te", 0.1483, 0.936, 0.9949], ["Te", 0.1503, 0.9348, 0.1208], ["Mo", 0.6534, 0.6215, 0.0612], ["Te", 0.3169, 0.2757, 0.9895], ["Te", 0.3168, 0.2744, 0.1296], ["Mo", 0.8239, 0.9332, 0.0632], ["Te", 0.4799, 0.6096, 0.9926], ["Te", 0.4808, 0.6062, 0.1301], ["Mo", 0.6505, 0.1275, 0.0612], ["Te", 0.3104, 0.7735, 0.9921], ["Te", 0.3041, 0.7755, 0.1251], ["Mo", 0.8279, 0.4434, 0.0608], ["Te", 0.492, 0.117, 0.9856], ["Te", 0.4855, 0.113, 0.1334], ["Mo", 0.9614, 0.7554, 0.0596], ["Te", 0.6515, 0.4435, 0.9959], ["Te", 0.6501, 0.4414, 0.1252], ["Mo", 0.9874, 0.2799, 0.0613], ["Te", 0.6523, 0.9447, 0.9991], ["Te", 0.6489, 0.946, 0.124], ["N", 0.7412, 0.522, 0.4417], ["O", 0.4575, 0.365, 0.2937], ["O", 0.7023, 0.894, 0.3257], ["O", 0.0658, 0.5558, 0.6711], ["O", 0.0759, 0.5499, 0.4534], ["O", 0.6107, 0.3012, 0.3544], ["N", 0.6264, 0.2823, 0.6315], ["La", 0.169, 0.3976, 0.3928], ["La", 0.1824, 0.4009, 0.8264], ["N", 0.829, 0.3995, 0.7476], ["La", 0.6312, 0.3064, 0.5004], ["La", 0.511, 0.0792, 0.8408], ["O", 0.7549, 0.8781, 0.6695], ["O", 0.2876, 0.6327, 0.5915], ["La", 0.841, 0.1075, 0.3889], ["O", 0.2924, 0.3202, 0.6101], ["La", 0.2739, 0.6459, 0.7355], ["La", 0.297, 0.9681, 0.7345], ["O", 0.8382, 0.7304, 0.5318], ["La", 0.9478, 0.3052, 0.5019], ["La", 0.6136, 0.9827, 0.273], ["N", 0.4001, 0.4941, 0.4511], ["O", 0.4328, 0.1932, 0.4369], ["La", 0.5344, 0.7854, 0.3903], ["O", 0.8579, 0.7636, 0.7432], ["N", 0.6061, 0.9656, 0.8836], ["La", 0.8078, 0.4334, 0.8306], ["N", 0.3454, 0.8228, 0.46], ["La", 0.8258, 0.0601, 0.8447], ["O", 0.8458, 0.4258, 0.5361], ["O", 0.2604, 0.2683, 0.3683], ["O", 0.0544, 0.84, 0.655], ["La", 0.9561, 0.3121, 0.7224], ["La", 0.6025, 0.3102, 0.2693], ["O", 0.5789, 0.2928, 0.8288], ["N", 0.8666, 0.12, 0.7625], ["La", 0.6079, 0.9648, 0.5068], ["O", 0.8229, 0.0792, 0.2326], ["O", 0.4776, 0.6967, 0.7066], ["N", 0.27, 0.9658, 0.3616], ["La", 0.1603, 0.047, 0.614], ["La", 0.9547, 0.6361, 0.2728], ["O", 0.7719, 0.249, 0.4439], ["O", 0.7502, 0.1634, 0.3219], ["O", 0.1707, 0.7136, 0.2848], ["La", 0.8254, 0.4066, 0.3805], ["O", 0.2983, 0.6181, 0.3702], ["N", 0.1605, 0.401, 0.5304], ["La", 0.5155, 0.4072, 0.6204], ["La", 0.6358, 0.649, 0.7235], ["O", 0.6023, 0.6276, 0.6137], ["La", 0.1813, 0.733, 0.3923], ["O", 0.875, 0.7584, 0.2934], ["N", 0.3659, 0.8522, 0.6726], ["La", 0.8452, 0.0657, 0.6152], ["O", 0.3446, 0.136, 0.6732], ["La", 0.6134, 0.6191, 0.5018], ["O", 0.1614, 0.0777, 0.4961], ["O", 0.7737, 0.2332, 0.8624], ["O", 0.4003, 0.8067, 0.7981], ["La", 0.4977, 0.4299, 0.8261], ["O", 0.4653, 0.7916, 0.2277], ["O", 0.5187, 0.7474, 0.5246], ["O", 0.956, 0.9637, 0.8345], ["O", 0.1806, 0.4047, 0.7326], ["O", 0.4968, 0.0974, 0.2794], ["O", 0.8277, 0.4237, 0.2779], ["O", 0.6202, 0.9755, 0.6016], ["O", 0.1586, 0.0556, 0.7585], ["O", 0.2826, 0.9734, 0.8364], ["O", 0.9563, 0.6615, 0.8345], ["N", 0.1456, 0.0314, 0.2478], ["La", 0.2909, 0.9382, 0.2796], ["O", 0.0559, 0.1394, 0.6704], ["La", 0.5881, 0.921, 0.737], ["La", 0.295, 0.6197, 0.4995], ["N", 0.2715, 0.951, 0.5781], ["N", 0.6708, 0.8179, 0.7974], ["N", 0.5276, 0.0809, 0.7527], ["La", 0.8408, 0.4211, 0.6243], ["La", 0.3085, 0.9844, 0.4941], ["O", 0.6211, 0.9866, 0.4159], ["La", 0.1669, 0.0771, 0.8446], ["O", 0.9501, 0.9637, 0.3751], ["La", 0.4817, 0.0621, 0.6188], ["La", 0.9273, 0.6185, 0.4897], ["La", 0.1574, 0.0554, 0.4009], ["La", 0.1909, 0.7559, 0.6228], ["O", 0.0194, 0.1688, 0.3072], ["La", 0.9309, 0.9452, 0.4966], ["La", 0.2611, 0.2579, 0.7173], ["La", 0.4798, 0.375, 0.3907], ["O", 0.0252, 0.215, 0.4389], ["O", 0.2818, 0.2777, 0.8132], ["La", 0.1663, 0.4171, 0.6178], ["O", 0.9595, 0.6272, 0.3584], ["La", 0.1695, 0.7428, 0.8422], ["O", 0.5197, 0.0902, 0.5248], ["La", 0.8479, 0.7396, 0.3861], ["O", 0.8314, 0.0709, 0.5218], ["O", 0.3855, 0.5427, 0.8275], ["N", 0.5112, 0.3975, 0.5318], ["La", 0.9479, 0.6381, 0.7283], ["La", 0.9396, 0.9795, 0.7335], ["La", 0.2884, 0.3098, 0.5115], ["La", 0.8369, 0.7583, 0.621], ["O", 0.7147, 0.7906, 0.4386], ["La", 0.8172, 0.7445, 0.8348], ["La", 0.6063, 0.2937, 0.7272], ["La", 0.5111, 0.7491, 0.8562], ["La", 0.5069, 0.0815, 0.3803], ["O", 0.7887, 0.5666, 0.6603], ["La", 0.9447, 0.2966, 0.276], ["O", 0.0358, 0.2279, 0.88], ["O", 0.4853, 0.412, 0.7258], ["La", 0.5044, 0.7546, 0.618], ["O", 0.1886, 0.4234, 0.2809], ["O", 0.9512, 0.9658, 0.5823], ["O", 0.0307, 0.822, 0.4418], ["O", 0.4414, 0.8629, 0.3279], ["O", 0.9345, 0.2881, 0.625], ["La", 0.3079, 0.6412, 0.2837], ["La", 0.2386, 0.2679, 0.281], ["La", 0.9022, 0.9586, 0.2863], ["O", 0.6985, 0.545, 0.7927], ["O", 0.9798, 0.3547, 0.3586], ["O", 0.6221, 0.6186, 0.8853], ["O", 0.1578, 0.7583, 0.7566], ["O", 0.1278, 0.5496, 0.8142], ["H", 0.1837, 0.0734, 0.2133], ["H", 0.4709, 0.7749, 0.1922], ["H", 0.8237, 0.0668, 0.1964], ["H", 0.0847, 0.9426, 0.2342], ["H", 0.0224, 0.2592, 0.9119], ["H", 0.6252, 0.5962, 0.9202], ["H", 0.773, 0.2327, 0.8994], ["H", 0.6462, 0.0401, 0.9083]]}, "definitions": "The barrier for holes is the channel's valence edge less the insulator's, and that for electrons is the insulator's conduction edge less the channel's. By our own rule, the glass's valence edge passes over one filled level for every 20 anions, which in oxides usually puts it 0.2 to 0.7 eV under the highest, and with nitrogen can put it further. Its conduction edge passes over up to as many empty levels that are spread over fewer than ten atoms.", "notes_on_the_results": {"why_null": "Most of this design's stacks have no gap, so charge can cross their interfaces and pin the line-up. The mean barriers are left null, as are those of each stack with no gap."}, "run_times": ["r²SCAN and HSE06 on the channel in our DFT code, 2 runs (3 to 12 atoms): 17 to 235 s each on 16 vCPUs (AMD EPYC, Intel Xeon).", "melt, quench and vibrations of the glass with PET-MAD, 6 runs (92 atoms): 1,346 to 2,414 s each on 4 vCPUs (AMD EPYC).", "r²SCAN relaxation of the glass in our DFT code, 6 runs (92 atoms): 142 to 926 s each on 16 vCPUs (AMD EPYC, Intel Xeon).", "levels of the glass in our DFT code, once with HSE06 and twice with dielectric-dependent PBE0, 6 runs (92 atoms): 283 to 610 s each on 16 vCPUs (AMD EPYC, Intel Xeon).", "melt and quench of the film with PET-MAD, 16 runs (137 atoms): 1,112 to 4,088 s each on 4 vCPUs (AMD EPYC, Intel Xeon).", "relaxation of the sheet on the film with PET-MAD and D3, 16 runs (173 atoms): 159 to 730 s each on 4 vCPUs (AMD EPYC).", "r²SCAN+rVV10 relaxation of the stack in our DFT code, 16 runs (173 atoms): 170 to 827 s each on 16 vCPUs (AMD EPYC, Intel Xeon)."]}